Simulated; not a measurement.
{"formula": "Ca2MgNi3As4", "space_group": "P-4m2", "property": "band gap", "method": {"name": "HSE06, without phonons or spin–orbit coupling", "program": "dft", "known_error": "In our tests HSE06 closed several narrow gaps, of up to 0.3 eV, and an optical one of 0.75 eV. A zero can also be false where the real crystal has a lower symmetry."}, "structure": {"cell": {"a": 4.161, "c": 10.041}, "sites": [["Ca", "2g", 0, 0.5, 0.2656], ["Mg", "1a", 0, 0, 0], ["Ni", "1b", 0.5, 0.5, 0], ["Ni", "2g", 0, 0.5, 0.6134], ["As", "1c", 0.5, 0.5, 0.5], ["As", "1d", 0, 0, 0.5], ["As", "2g", 0, 0.5, 0.8494]], "relaxed_in": "r²SCAN", "starting_structure": "a calculated one from the Alexandria database"}, "values": {"band_gap_eV": 0.0}, "ground_state": {"method": "r²SCAN", "program": "dft", "energy_above_hull_meV_per_atom": 81, "band_gap_eV": 0.0, "magnetic_order": "none"}, "run_times": {"this_property": ["HSE06 single point with band energies (10 atoms, 147 k-points, bands at 9 k-points): 48 s on 16 vCPUs (AMD EPYC)."]}}